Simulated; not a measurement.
{"formula": "KIn(SeO3)2", "space_group": "Pnma", "property": "orbital make-up of the electronic states", "method": {"name": "r²SCAN, with Löwdin's projections of the states", "program": "our DFT code", "known_error": "In our tests on 61 crystals, our DFT code and VASP agreed within 0.05 eV on a centre and 1 point on a share nine times in ten, but another choice of orbitals often changes a share by 10 to 60% of itself, and typically moves a centre by 0.1 eV, or by 0.3 for an early metal's d and 0.7 for a metal's p."}, "notes": ["Our DFT code projects the states on free atoms' orbitals, made orthogonal by Löwdin's method, and our own script averages over energy, so counts and shares are approximate.", "A shell's centre is the mean energy of the middle 80% of its filled states, over all its element's atoms, and its marks are the means around their 10% and 90% points. Its count includes its share of the bonds, so a formally empty shell has one too.", "What a shell has below the lowest energy that is counted, as in the 2s bands of N, O and F, is left out, so its count can be short.", "Energies are from the valence-band top, and states are counted down to −12 eV, or −17 for K 3p and In 5s. A shell may have gaps between its marks, so its centre is a mean and needn't be a level. Weight in a distant band can pull a mark far out, and the centre too.", "The shares of the highest filled and the lowest empty state are means over any states that are degenerate with them. Those within 0.3 eV can differ, since a flatter band nearby can outweigh that state.", "The rest of the states lies in shells that aren't named, such as most elements' outer s, or in no orbital, as between the atoms. Most metals' empty p shells aren't projected on, so their neighbours' counts and shares take in part of that weight.", "These states are calculated without spin–orbit coupling, which would split In 5p and Se 4p.", "The remaining notes are on the crystal's structure and ground state.", "The gap in r²SCAN is typically 20 to 30% too narrow, by our tests."], "structure": {"cell": {"a": 13.27, "b": 5.579, "c": 8.393}, "sites": [["K", "4c", 0.1232, 0.25, 0.007], ["In", "4c", 0.3994, 0.25, 0.1918], ["Se", "4c", 0.2073, 0.25, 0.4856], ["Se", "4c", 0.4379, 0.25, 0.7916], ["O", "4c", 0.331, 0.25, 0.4279], ["O", "4c", 0.4863, 0.25, 0.9779], ["O", "8d", 0.0006, 0.5143, 0.2064], ["O", "8d", 0.2111, 0.0128, 0.6136]], "relaxed_in": "r²SCAN", "starting_structure": "a measured one from the Crystallography Open Database"}, "values": {"filled_shells": {"K 3p": {"electrons_per_atom": 6.0, "centre_eV": -11.02, "lower_mark_eV": -11.1, "upper_mark_eV": -10.7}, "In 5s": {"electrons_per_atom": 0.5, "centre_eV": -5.67, "lower_mark_eV": -9.3, "upper_mark_eV": -2.6}, "In 5p": {"electrons_per_atom": 0.8, "centre_eV": -4.14, "lower_mark_eV": -8.1, "upper_mark_eV": -1.4}, "Se 4p": {"electrons_per_atom": 2.1, "centre_eV": -4.64, "lower_mark_eV": -6.4, "upper_mark_eV": -1.1}, "O 2p": {"electrons_per_atom": 4.9, "centre_eV": -2.4, "lower_mark_eV": -5.9, "upper_mark_eV": -0.6}}, "shares_within_0.3_eV_of_the_valence_band_top_percent": {"O 2p": 74, "Se 4p": 12, "In 5p": 1, "the rest": 13}, "shares_within_0.3_eV_of_the_conduction_band_bottom_percent": {"In 5s": 33, "Se 4p": 30, "O 2p": 13, "In 5p": 1, "the rest": 23}, "shares_of_the_highest_filled_state_percent": {"O 2p": 72, "Se 4p": 14, "In 5s": 1, "In 5p": 1, "the rest": 13}, "shares_of_the_lowest_empty_state_percent": {"In 5s": 35, "Se 4p": 30, "O 2p": 10, "In 5p": 2, "the rest": 23}}, "ground_state": {"method": "r²SCAN", "program": "our DFT code", "energy_above_hull_meV_per_atom": 0, "magnetic_order": "none"}, "notes_on_the_results": {"notes": ["The highest energy at which K 3p holds most of the states is −10.89 eV, with no empty range between that and the next filled states."]}, "run_times": {"this_property": ["Our DFT code, r²SCAN single point with density of states (40 atoms, 45 k-points, 350-point k-mesh for the density of states): 70 s on 16 vCPUs (AMD EPYC)."]}}